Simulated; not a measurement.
{"formula": "AgCuF3", "space_group": "P-1", "property": "electric field gradients and quadrupole couplings", "method": {"name": "r²SCAN", "program": "dft", "known_error": "In our tests on 74 crystals, none a known magnet or with a U, 83 quadrupole couplings lay typically 10% from the measured ones, but small ones can be far off, and in four salts with nearly degenerate d orbitals Fe's Mössbauer splittings were mostly 1.6 to 3 times too large."}, "notes": ["The gradients are for atoms at rest. Vzz is the tensor's principal value of largest size. A coupling is the size of eQVzz/h, for the isotope's tabulated quadrupole moment Q (Stone, IAEA, INDC(NDS)-0833, 2021). A site's number counts its element's sites in the structure's order.", "The gradients are those of the magnetic state, whose order, uneven filling of the orbitals or slight distortion can give a site a gradient or an asymmetry that the structure's symmetry forbids. Where it makes a site's atoms differ, the largest is given. An NQR line leaves out the hyperfine field of that order, which would split it.", "The remaining notes are on the crystal's structure and ground state.", "r²SCAN can choose the wrong magnetic order, or give one to a crystal that really has none."], "caution": "Some of these results are doubtful; see the notes after them.", "structure": {"cell": {"a": 5.555, "b": 5.553, "c": 8.08, "alpha": 89.14, "beta": 89.39, "gamma": 85.64}, "sites": [["Ag", "2i", 0.0338, 0.503, 0.2502], ["Ag", "2i", 0.4649, 0.0121, 0.7503], ["Cu", "1a", 0, 0, 0], ["Cu", "1b", 0, 0, 0.5], ["Cu", "1e", 0.5, 0.5, 0], ["Cu", "1h", 0.5, 0.5, 0.5], ["F", "2i", 0.0268, 0.9228, 0.7276], ["F", "2i", 0.1866, 0.2673, 0.9648], ["F", "2i", 0.2336, 0.3127, 0.5354], ["F", "2i", 0.2858, 0.7868, 0.4514], ["F", "2i", 0.2922, 0.7917, 0.0443], ["F", "2i", 0.4946, 0.4202, 0.2278]], "relaxed_in": "r²SCAN", "starting_structure": "a calculated one from the Materials Project"}, "values": {"sites": {"Ag1": {"Vzz_1e21_V_per_m2": 2.51, "asymmetry": 0.82}, "Ag2": {"Vzz_1e21_V_per_m2": -3.43, "asymmetry": 0.33}, "Cu1": {"Vzz_1e21_V_per_m2": -18.8, "asymmetry": 0.39, "Vzz_axis": "at 90° to its shortest bond (to F)", "isotope": "63Cu", "quadrupole_coupling_size_MHz": 99.9, "highest_NQR_line_MHz": 51.2}, "Cu2": {"Vzz_1e21_V_per_m2": -18.4, "asymmetry": 0.34, "Vzz_axis": "at 90° to its shortest bond (to F)", "isotope": "63Cu", "quadrupole_coupling_size_MHz": 97.7, "highest_NQR_line_MHz": 49.8}, "Cu3": {"Vzz_1e21_V_per_m2": -18.4, "asymmetry": 0.35, "Vzz_axis": "at 89° to its shortest bond (to F)", "isotope": "63Cu", "quadrupole_coupling_size_MHz": 97.6, "highest_NQR_line_MHz": 49.8}, "Cu4": {"Vzz_1e21_V_per_m2": -18.7, "asymmetry": 0.38, "Vzz_axis": "at 90° to its shortest bond (to F)", "isotope": "63Cu", "quadrupole_coupling_size_MHz": 99.5, "highest_NQR_line_MHz": 50.9}, "F1": {"Vzz_1e21_V_per_m2": 8.87, "asymmetry": 0.41}, "F2": {"Vzz_1e21_V_per_m2": 8.8, "asymmetry": 0.17}, "F3": {"Vzz_1e21_V_per_m2": 8.94, "asymmetry": 0.14}, "F4": {"Vzz_1e21_V_per_m2": 11.1, "asymmetry": 0.26}, "F5": {"Vzz_1e21_V_per_m2": 11.1, "asymmetry": 0.28}, "F6": {"Vzz_1e21_V_per_m2": 8.89, "asymmetry": 0.19}}}, "ground_state": {"method": "r²SCAN", "program": "dft", "energy_above_hull_meV_per_atom": 0, "magnetic_order": "antiferromagnetic"}, "notes_on_the_results": {"notes": ["By Löwdin's projections, Cu1's d orbitals hold 9.20 electrons, and dxy + dx²−y² − (dxz + dyz)/2 − dz² is −0.65, with z along the axis of Vzz; Cu2's d orbitals hold 9.20 electrons, and dxy + dx²−y² − (dxz + dyz)/2 − dz² is −0.65, with z along the axis of Vzz; Cu4's d orbitals hold 9.20 electrons, and dxy + dx²−y² − (dxz + dyz)/2 − dz² is −0.65, with z along the axis of Vzz. These counts move charge from anions to cations, so they compare only between sites with like neighbours, and to about 0.03 electron. A positive imbalance makes Vzz more positive, but uneven p orbitals, which aren't counted, often outweigh it.", "Where the asymmetry is near 1, Vzz's sign and axis say little.", "The remaining notes are on the crystal's structure and ground state.", "Without a U, the gap in r²SCAN of a compound with moments on an open d shell can be several times too narrow."]}, "run_times": {"this_property": ["r²SCAN single point with electric field gradients (40 atoms, 90 k-points, spin-polarised): 1.9 min on 16 vCPUs (AMD EPYC).", "r²SCAN single point (40 atoms, 90 k-points, spin-polarised): 3.6 min on 16 vCPUs (AMD EPYC).", "Together these used 87 vCPU-minutes."]}}